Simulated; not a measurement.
{"formula": "Pb2As2O5", "space_group": "P2_1/c", "property": "spin–orbit splittings at the band edges", "method": {"name": "r²SCAN with spin–orbit coupling", "program": "dft", "known_error": "In our tests on 11 semiconductors with no atom heavier than tellurium, r²SCAN's split-off energies were typically 5% under the measured ones (in Carrier and Wei, arXiv:cond-mat/0403409), while its gaps are usually too narrow, and its spin splittings have had only one test against measurement (Sakano et al., arXiv:1205.3005)."}, "notes": ["The bands, and so the gap, were made self-consistent with spin–orbit coupling, with no atom moved.", "The crystal has an inversion, which with time reversal keeps every level twofold, so no band's spins are split.", "Coordinates of k are in the reciprocal axes of the conventional cell.", "The remaining notes are on the crystal's structure and ground state.", "The gap in r²SCAN is typically 20 to 30% too narrow, by our tests.", "With spin–orbit coupling a gap in r²SCAN is usually too narrow, so it needn't be nearer the real one than the gap without."], "caution": "The crystal's structure or ground state is in some doubt; see the notes after the results.", "values": {"r²SCAN_gap_without_the_coupling_eV": 3.26, "r²SCAN_gap_with_the_coupling_eV": 3.07, "valence_top_at": "zone-boundary point k = (0.5, 0, 0)", "conduction_bottom_at": "near k = (0, 0.35, 0)", "valence_spin_splitting_meV": 0, "valence_spin_splitting_coefficient_α_eV_Å": 0, "conduction_spin_splitting_meV": 0, "conduction_spin_splitting_coefficient_α_eV_Å": 0}, "structure": {"cell": {"a": 8.614, "b": 5.729, "c": 13.716, "beta": 109.21}, "sites": [["Pb", "4e", 0.1424, 0.1583, 0.1192], ["Pb", "4e", 0.3476, 0.6591, 0.2979], ["As", "4e", 0.1164, 0.127, 0.3699], ["As", "4e", 0.3858, 0.6296, 0.0638], ["O", "4e", 0.0707, 0.0002, 0.6989], ["O", "4e", 0.1802, 0.61, 0.9665], ["O", "4e", 0.2364, 0.0466, 0.2922], ["O", "4e", 0.3452, 0.6658, 0.647], ["O", "4e", 0.379, 0.1201, 0.6384]], "relaxed_in": "r²SCAN", "starting_structure": "a measured one from the Crystallography Open Database"}, "ground_state": {"method": "r²SCAN", "program": "dft", "energy_above_hull_meV_per_atom": 0, "magnetic_order": "none"}, "notes_on_the_results": {"notes": ["Without the coupling, neither edge is a threefold level that lies clear of the other bands, so no split-off energy is given.", "The remaining notes are on the crystal's structure and ground state.", "The ground state's band edges weren't searched for again with spin–orbit coupling, so its gap with that may be too wide."]}, "run_times": {"this_property": ["r²SCAN+SOC single point with band energies (36 atoms, 18 k-points, with a search for the band edges over many further k-points): 45 s on 16 vCPUs (AMD EPYC)."]}}